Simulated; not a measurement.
{"formula": "Rb2CeThS4", "space_group": "P2/m", "property": "Bader charges", "method": {"name": "r²SCAN+rVV10, with Bader's analysis of the density", "program": "our DFT code", "known_error": "In our tests on over 100 crystals, our DFT code's and VASP's mean charges of an element differed by 0.01 e in the median, and by about 0.3 e at most, in perchlorates, where our DFT code's match a calculation with all the electrons."}, "notes": ["A Bader charge is not an oxidation state: in a salt it's usually smaller, and in an alloy it also counts how the atoms share the space.", "Our own script averages the atoms' charges, and gives any maximum of the density on a bond between two like atoms of a non-metal or metalloid to those atoms.", "Electrons between the atoms, as in an electride, count as an atom's unless the density has a maximum there.", "The values leave out spin–orbit coupling.", "The remaining notes are on the crystal's structure and ground state.", "r²SCAN leaves the 4f electron of trivalent Ce at the Fermi level, which can make an insulator a metal. A partly filled 4f shell has several states in r²SCAN, and a calculation can end in one that is up to 0.1 eV per atom above the lowest.", "r²SCAN+rVV10 can give a metal moments that are too large, or that the real one lacks, and can choose the wrong order."], "caution": "The crystal's structure or ground state is in some doubt; see the notes after the results.", "structure": {"cell": {"a": 7.247, "b": 4.178, "c": 8.015, "beta": 107.48}, "sites": [["Rb", "1a", 0, 0, 0], ["Rb", "1e", 0.5, 0.5, 0], ["Ce", "1f", 0, 0.5, 0.5], ["Th", "1g", 0.5, 0, 0.5], ["S", "2m", 0.2423, 0, 0.7027], ["S", "2n", 0.2721, 0.5, 0.2974]], "relaxed_in": "r²SCAN+rVV10", "starting_structure": "a calculated one from the Alexandria database"}, "values": {"mean_charges_e": {"Rb": 0.78, "Ce": 1.77, "Th": 2.22, "S": -1.39}, "mean_basin_volumes_Å3": {"Rb": 27.7, "Ce": 21.5, "Th": 22.3, "S": 33.1}}, "ground_state": {"method": "r²SCAN+rVV10", "program": "our DFT code", "energy_above_hull_meV_per_atom": 36, "magnetic_order": "antiferromagnetic", "kind_of_order_is_decided_in_this_method": false}, "notes_on_the_results": {"notes": ["The remaining notes are on the crystal's structure and ground state.", "The magnetic order is undecided, since the lowest states are too close to rank with confidence."]}, "run_times": {"this_property": ["Our DFT code, r²SCAN+rVV10 single point with Bader charges (16 atoms, 192 k-points, spin-polarised): 3.9 min on 16 vCPUs (Intel Xeon)."]}}